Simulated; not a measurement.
{"kind": "a ferroelectric domain wall in a random alloy", "material": "Al₀.₀₈₃Ga₀.₉₁₇N", "phase": "wurtzite (P6₃mc), whose non-polar parent has flat hexagonal layers. That phase is assumed, and needn't be the stable one, nor switch in practice", "condition": "on its own relaxed lattice", "wall": "180° wall on (10-10), the zigzag inversion boundary IDB*", "method": "Plane-wave PAW DFT at 0 K, with no applied field and no zero-point energy, in the DFT code, whose builds are named with the runs below. The main method is r²SCAN+rVV10, on whose forces the structures were relaxed. The periodic cell has 216 sites and two walls, and is 25 Å long. It holds one random arrangement (number 2), with the guests spread evenly over the planes, and its lattice is the single domain's, relaxed in the host's shape. The wall's energy is the mean of four walls, from two cells in which the domains have changed places, so that the alloy's local preference for either domain cancels. One wall was then put at four places, 2.7 Å apart, which climbing elastic bands join, with the wall held flat, so that all the rows of atoms in one plane reverse together. A wall that moves row by row meets lower barriers. The learned potential PET-MAD proposed starts and steps. It relaxed 6 shaken copies of each single domain, 11 of each place of the wall and several starting paths for each band, and DFT tried the lowest. A copy of a single domain in which a row had reversed wasn't counted, though in a rich alloy one can be lower. The values in r²SCAN, PBEsol, LDA and HSE06 are single points on the main method's structures, stretched as each one's lattice of the pure host is, which tend to agree better than separate relaxations would. In a rich alloy the pure host's stretch leaves the other methods under stress. The DFT code's energies are on a shifted 2×2×1 k-mesh, at a cutoff of 540 eV (510 in HSE06). Its search for lower electronic states was on for each of those points, which were closed shells, without spin.", "numerical_checks": "One arrangement in a small cell is only a sample. Along one series of AlScN the wall's energy strayed from a smooth trend by up to about 20%. Barriers hold only for the cell that is named, since in AlN eight lone defects' effects on one changed by 100% of their mean size, on average, in a cell of twice the area.", "series": ["The 180° wall on (10-10), the zigzag inversion boundary IDB*, in AlN alloyed with Ga, in arrangement 2, changing the share of its Al that is replaced", "The 180° wall on (10-10), the zigzag inversion boundary IDB*, in AlN with about 92% of its Al replaced, in arrangement 2, changing the guests"], "lab_check": "No measured barrier or binding energy was found, nor any directly measured wall energy, so those are unchecked. The main method met five of six marks on walls' structure and gap, which were set beforehand. At GaN's (10-10) wall one domain's Ga layers lie 7.5 pm along c from the other's N layers, against a measured 8 ± 1 (7% less), and the wall expands by 4.7 pm, against 0 ± 4, which is the miss (1.7% of the planes' spacing; Labat et al., doi:10.1021/acsnano.5b03857). That plane is lower than (11-20), as is seen. The gap there is unchanged within 0.4%, where luminescence suggests a fall of 0.55% (arXiv:1607.04036). That met its mark only barely, so small changes of a gap shouldn't be trusted. In GaN with 31% Sc, the steps between facing columns are 2% larger for the metals, and 15% smaller for N, than those imaged in a film that its authors modelled at that share (arXiv:2312.08645).", "wall_energy_mJ_per_m2": {"r²SCAN+rVV10": 339, "r²SCAN": 322, "PBEsol": 316, "LDA": 340, "HSE06": 316}, "mean_barrier_of_the_three_steps_in_both_directions_mJ_per_m2": {"r²SCAN+rVV10": 570, "r²SCAN": 568, "PBEsol": 536, "LDA": 565, "HSE06": 572}, "agreement": "The methods agree on the sign of the wall's energy, and span 7% of the largest value. The methods agree on the sign of the mean barrier to one step of the wall, and span 6% of the largest value.", "frame": "The wall lies in the xy plane, with the domain A above it and B below, and a step moves it upwards, so that B grows. From the non-polar parent, A's cations are shifted against its anions towards +x, and B's towards −x, and at a 90° wall both towards +z as well. A row is a line of atoms along x.", "steps": [{"band": 1, "cations_in_the_rows_that_reverse": {"Ga": 11, "Al": 1}, "barrier_upwards_and_downwards_eV": {"r²SCAN+rVV10": [3.435, 3.447], "r²SCAN": [3.431, 3.442], "PBEsol": [3.247, 3.259], "LDA": [3.374, 3.382], "HSE06": [3.455, 3.461]}}, {"band": 2, "cations_in_the_rows_that_reverse": {"Ga": 11, "Al": 1}, "barrier_upwards_and_downwards_eV": {"r²SCAN+rVV10": [3.529, 3.547], "r²SCAN": [3.523, 3.54], "PBEsol": [3.334, 3.349], "LDA": [3.46, 3.47], "HSE06": [3.538, 3.552]}}, {"band": 3, "cations_in_the_rows_that_reverse": {"Ga": 11, "Al": 1}, "barrier_upwards_and_downwards_eV": {"r²SCAN+rVV10": [3.509, 3.476], "r²SCAN": [3.502, 3.472], "PBEsol": [3.316, 3.287], "LDA": [3.435, 3.414], "HSE06": [3.514, 3.492]}}], "in_r²SCAN+rVV10": {"lattice_Å": {"a": 3.17, "c": 5.16}, "shift_between_the_domains_as_a_share_of_the_pure_host's": 1.079, "wall's_area_in_the_cell_Å2": 98.2, "pure_host's_wall_energy_mJ_per_m2": 257, "bonds_and_charges": {"about": "An ion's neighbours are the counter-ions within 1.27 times the mean of its three shortest bonds.", "in_a_single_domain": {"Ga": {"ions_by_number_of_neighbours": {"4": 99}, "shortest_mean_longest_bond_Å": [1.937, 1.943, 1.963], "least_and_most_Bader_charge": [1.66, 1.67]}, "N": {"least_and_most_Bader_charge": [-2.07, -1.67]}, "Al": {"ions_by_number_of_neighbours": {"4": 9}, "shortest_mean_longest_bond_Å": [1.888, 1.895, 1.903], "least_and_most_Bader_charge": [2.5, 2.5]}}, "within_2.9_Å_of_the_walls": {"Ga": {"ions_by_number_of_neighbours": {"4": 44}, "shortest_mean_longest_bond_Å": [1.916, 1.938, 1.998], "least_and_most_Bader_charge": [1.66, 1.69]}, "N": {"least_and_most_Bader_charge": [-2.09, -1.67]}, "Al": {"ions_by_number_of_neighbours": {"4": 4}, "shortest_mean_longest_bond_Å": [1.873, 1.89, 1.917], "least_and_most_Bader_charge": [2.5, 2.5]}}}}, "gap_on_the_k-mesh,_which_misses_Γ,_in_a_single_domain_and_with_the_walls_eV": {"r²SCAN+rVV10": [3.39, 3.42], "HSE06": [4.26, 4.3]}, "structure_in_r²SCAN+rVV10": {"about": "The atoms within 2.9 Å of the plane where the domains were joined, in Å.", "cell": [[10.32, 0.0, 0.0], [0.0, 9.511, 0.0], [-0.006, 1.586, 24.801]], "atoms": ["Ga -0.362 6.348 -1.836", "N 2.855 6.344 -1.855", "Al -0.371 0.005 -1.831", "N 2.865 0.003 -1.851", "Ga -0.362 3.155 -1.829", "N 2.850 3.160 -1.848", "Ga 4.797 6.343 -1.838", "N 8.021 6.342 -1.861", "Ga 4.804 -0.001 -1.845", "N 8.055 -0.004 -1.904", "Ga 4.793 3.165 -1.836", "N 8.021 3.169 -1.857", "Ga 2.224 7.929 -0.973", "N 0.237 7.965 -0.975", "Ga 2.214 1.577 -0.962", "N 0.216 1.543 -0.929", "Ga 2.237 4.756 -0.969", "N 0.259 4.754 -0.961", "Ga 7.409 7.935 -0.979", "N 5.430 7.927 -0.961", "Ga 7.409 1.572 -0.982", "N 5.429 1.581 -0.962", "Ga 7.396 4.755 -0.975", "N 5.416 4.754 -0.960", "Ga 0.323 7.933 0.974", "N 2.301 7.923 0.964", "Al 0.340 1.581 0.963", "N 2.250 1.585 0.981", "Ga 0.331 4.746 0.980", "N 2.310 4.754 0.969", "Ga 5.496 7.927 0.976", "N 7.476 7.927 0.967", "Ga 5.497 1.584 0.975", "N 7.471 1.583 0.963", "Ga 5.489 4.752 0.978", "N 7.469 4.751 0.965", "Ga 2.921 9.513 1.842", "N -0.271 9.549 1.841", "Ga 2.922 3.164 1.850", "N -0.273 3.129 1.839", "Ga 2.930 6.340 1.849", "N -0.292 6.338 1.864", "Ga 8.107 9.514 1.846", "N 4.860 9.512 1.858", "Ga 8.103 3.168 1.848", "N 4.864 3.164 1.864", "Ga 8.089 6.335 1.853", "N 4.872 6.341 1.866"]}, "run_times": ["r²SCAN+rVV10 relaxation of the unit cell, with starts or steps proposed by the learned potential PET-MAD, and its Berry phases (4 atoms): 26 s on 8 vCPUs (AMD EPYC).", "r²SCAN+rVV10 relaxations and elastic bands of a clean wall in the DFT code, with starts or steps proposed by the learned potential PET-MAD (36 atoms): 259 s on 8 vCPUs (AMD EPYC).", "r²SCAN+rVV10 single points, with a search for lower electronic states (36 atoms): 39 s on 8 vCPUs (AMD EPYC).", "r²SCAN+rVV10 relaxations of the alloy's two single domains, in the DFT code, with starts or steps proposed by the learned potential PET-MAD (216 atoms): 319 s on 16 vCPUs (AMD EPYC).", "r²SCAN+rVV10 relaxations of the alloy with the wall at one place, in the DFT code, with starts or steps proposed by the learned potential PET-MAD, 5 runs (216 atoms): 242 to 275 s each on 16 vCPUs (AMD EPYC).", "r²SCAN+rVV10 elastic bands of one step of the wall, in the DFT code, with starts or steps proposed by the learned potential PET-MAD, 3 runs (216 atoms): 992 to 1,397 s each on 16 vCPUs (AMD EPYC).", "r²SCAN+rVV10 single points, with a search for lower electronic states (216 atoms): 644 s on 16 vCPUs (AMD EPYC).", "r²SCAN relaxation of the unit cell, with starts or steps proposed by the learned potential PET-MAD, and its Berry phases (4 atoms): 22 s on 8 vCPUs (AMD EPYC).", "r²SCAN single points, with a search for lower electronic states (216 atoms): 476 s on 16 vCPUs (AMD EPYC).", "PBEsol relaxation of the unit cell, with starts or steps proposed by the learned potential PET-MAD, and its Berry phases (4 atoms): 20 s on 8 vCPUs (AMD EPYC).", "PBEsol single points, with a search for lower electronic states (216 atoms): 362 s on 16 vCPUs (AMD EPYC).", "LDA relaxation of the unit cell, with starts or steps proposed by the learned potential PET-MAD, and its Berry phases (4 atoms): 17 s on 8 vCPUs (AMD EPYC).", "LDA single points, with a search for lower electronic states (216 atoms): 348 s on 16 vCPUs (AMD EPYC).", "HSE06 relaxation of the unit cell, with starts or steps proposed by the learned potential PET-MAD (4 atoms): 19 s on 8 vCPUs (AMD EPYC).", "HSE06 single points, with a search for lower electronic states (216 atoms): 201 s on one H200."]}